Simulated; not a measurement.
{"formula": "NaFe3(SO4)2(OH)6", "space_group": "C2", "property": "effective masses", "method": {"name": "r²SCAN+U without spin–orbit coupling or phonons, as the bare bands' conductivity masses, averaged over each edge's carriers at 300 K", "program": "The DFT code and BoltzTraP2 26.3.1"}, "notes": ["A carrier's mass is the harmonic mean over directions.", "The distance to the next band is the least at one k-point, among the states within 0.1 eV of the edge.", "The moments are held in their order, which a real crystal may have lost at 300 K. Another order, even of nearly the same energy, can halve or double a heavy mass.", "Values are capped at 50 mₑ. A heavier mass is only rough, and the interpolation's noise can make it far too light.", "These masses can depend strongly on the U, and with the same U two codes differed by a quarter in one of our tests. Real carriers in such a crystal may hop as small polarons, which are left out.", "The remaining notes are on the crystal's structure and ground state.", "In our tests on oxides, the gap in r²SCAN with a U missed measured ones by 0.5 eV on average, and was about as often too wide as too narrow.", "r²SCAN+U can choose the wrong magnetic order, or give one to a crystal that really has none."], "caution": "Some of these results are doubtful; see the notes after them.", "values": {"electron_mass_mₑ": "over 50", "electron_masses_by_direction_mₑ": {"at 12° from the normal to the ab plane": 48, "at 12° from a": "over 50", "along b": "over 50"}, "electron_density_of_states_mass_mₑ": 19, "effective_density_of_conduction_states_at_300_K_per_cm3": 2.1e+21, "distance_to_the_next_conduction_band_of_its_spin_eV": 0.0, "hole_mass_mₑ": 7.0, "hole_masses_by_direction_mₑ": {"along b": 3.4, "at 20° from the normal to the ab plane": 7.5, "along [10−1]": "over 50"}, "hole_density_of_states_mass_mₑ": 6.9, "effective_density_of_valence_states_at_300_K_per_cm3": 4.5e+20, "distance_to_the_next_valence_band_of_its_spin_eV": 0.24}, "structure": {"cell": {"a": 11.782, "b": 7.344, "c": 6.936, "beta": 121.2}, "sites": [["Na", "2a", 0, 0, 0], ["Fe", "2b", 0, 0.9812, 0.5], ["Fe", "4c", 0.249, 0.7322, 0.9998], ["H", "4c", 0.012, 0.688, 0.6936], ["H", "4c", 0.0126, 0.2781, 0.6919], ["H", "4c", 0.1931, 0.4824, 0.7183], ["S", "4c", 0.1868, 0.4819, 0.3141], ["O", "4c", 0.069, 0.1704, 0.7434], ["O", "4c", 0.07, 0.7944, 0.7421], ["O", "4c", 0.098, 0.4828, 0.4036], ["O", "4c", 0.1613, 0.3165, 0.1744], ["O", "4c", 0.1615, 0.6471, 0.1742], ["O", "4c", 0.1734, 0.9818, 0.4955], ["O", "4c", 0.2426, 0.4826, 0.8827]], "relaxed_in": "r²SCAN+U (U = 2.5 eV on Fe)", "starting_structure": "a measured one from the Crystallography Open Database"}, "ground_state": {"method": "r²SCAN+U", "program": "dft", "energy_above_hull_meV_per_atom": 0, "magnetic_order": "antiferromagnetic"}, "notes_on_the_results": {"notes": ["Electrons: 47.9 mₑ at 12° from the normal to the ab plane, 120 at 12° from a and 130 along b, with a harmonic mean of 82. Their density-of-states mass, with all bands and valleys, is 18.9 mₑ. At the edge's own wavevector, the next band of its spin lies 0.05 eV higher. Among the states within 0.1 eV of the edge, that vertical distance falls to zero.", "Holes: 3.40 mₑ along b, 7.51 at 20° from the normal to the ab plane and 270 along [10−1], with a harmonic mean of 6.96. Their density-of-states mass, with all bands and valleys, is 6.87 mₑ. At the edge's own wavevector, the next band of its spin lies 0.31 eV lower. Among the states within 0.1 eV of the edge, that vertical distance falls to about 0.24 eV.", "The magnetic cell is twice as large as the crystal's primitive cell. That folds the bands, so the next band can be the same one, brought from another wavevector.", "The remaining notes are on the crystal's structure and ground state.", "The crystal's relaxation began in space group R-3m with 26 atoms in the primitive cell, and didn't keep that symmetry.", "In rougher runs, whose k-points may differ, another magnetic order has nearly the lowest one's energy, and a gap in r²SCAN+U that is about 0.3 eV narrower.", "A non-collinear magnetic order, of which none was calculated, is likely to be lower."], "on_the_method": {"known_error": "We have no test on magnets or on bands as narrow as its electrons' and holes', whose masses depend strongly on the functional and the U, and whose real carriers often hop as small polarons."}}, "run_times": {"this_property": ["r²SCAN+U single point with band energies, 5 runs (52 atoms, 108 k-points, spin-polarised): from 91 s (bands at 35 k-points) to 7.1 min (bands at 320 k-points) on 16 vCPUs (AMD EPYC), summing to 22 min.", "BoltzTraP2, band interpolation and Boltzmann transport (52 atoms, 22 bands, 262 irreducible k-points): 5 s on 4 vCPUs (Intel Xeon).", "Together these used 5.8 vCPU-hours."]}}